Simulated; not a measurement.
{"material": "amorphous Al₀.₈Sc₀.₂O₁.₅ on Ge", "family": "amorphous insulators on silicon, germanium and other cubic channels", "design": {"channel": "Ge", "host": "Al", "guest": "Sc", "share": 0.2, "nitrogen": 0}, "what": "one periodic stack of amorphous Al₀.₈Sc₀.₂O₁.₅ and Ge(001), with two interfaces", "formula": "Al48Sc12Ge88O106", "method": "A stack is periodic, with two abrupt interfaces on Ge(001), and has no native oxide, interlayer, hydrogen or fixed charge. The insulator has just enough extra anions to take the electrons of the faces' cut bonds. The insulator was melted and quenched between the faces by the learned potential PET-MAD, with every mass set to 25 u, under restraints that keep the channel whole, its back bonds free of anions, the anions apart and the film unpolarised. Then r²SCAN relaxed it for up to about eight steps at one k-point, with the channel's inner planes held, and lined up the two sides by the potentials at their atoms. The insulator's edges are medians over 6 cells of the glass alone, which PET-MAD quenched and r²SCAN relaxed. They are from PBE0 with 1/ε∞ of exact exchange, in one snapshot of PET-MAD's zero-point and 300 K vibrations. The channel's edges are HSE06's at r²SCAN's lattice, with the valence edge raised as spin–orbit coupling raises r²SCAN's. The code is our DFT code, but for the channel's lattice and spin–orbit shift and the glass's ε∞, which are VASP's.", "check_against_measurements": {"summary": "This method failed its check, against internal photoemission from one group on 12 channels and photoemission from seven groups on silicon. Between channels, a change in the insulator's conduction edge over the channel's valence edge was 0.68 eV off (root mean square), where 0.5 was allowed and predicting no change gives 0.70. A change of insulator was 0.69 eV off for electrons, against 0.64, and 0.87 for holes, against 0.92. Without silica, both were about twice as far off as predicting no change. Against internal photoemission, the conduction edges of insulators other than silica lay 0.5 eV too low on silicon, on average, and 0.5 eV too high on germanium. Barriers for holes were 0.7 eV too high on average, and Al₂O₃'s and HfO₂'s on silicon 0.9 to 2.3 eV too high. Nine of the alloy channels weren't compared, SiGe among them. The channel's gap, which the barrier for electrons subtracts, is unchecked, as are the density, the permittivity and the bonds.", "properties": {}}, "caveats": ["The potential feels no long-range field, and it sets where the ions near the interface end up, and so the interface's dipole. Melting eight pairs again in r²SCAN moved their mean barriers by up to 0.7 eV, and the standard errors leave that out.", "A stack has a gap if r²SCAN gives it over 0.3 eV at its one k-point. The others are averaged in, and the mean is unsound if they are the majority.", "By our own rule, a cell is partly crystallised if its cations' strongest Bragg peak is over half a perfect crystal's. Glassy ones have 0.15 to 0.4 of it, and some lie between.", "The hybrid's gaps of these glasses can miss those of real films by about 2 eV either way. Silica's is 9.9 eV against a measured 8.9 (Afanas'ev and Stesmans, 2000)."], "against_photoemission": "This very pair wasn't compared. In the check's Al₂O₃ on Ge, the insulator's conduction edge over the channel's valence edge is 0.58 eV above one group's measured value, and the barrier for holes is 0.48 eV above what follows from that group's gap of the insulator. This design may miss by another amount.", "this_stack": {"electron_barrier_ev": 3.052, "hole_barrier_ev": 3.313, "r2scan_gap_at_one_k_point_ev": 0.961}, "mean_of_all_stacks": {"electron_barrier_ev": 2.719, "hole_barrier_ev": 3.645, "percent_with_a_gap": 90.0}, "partly_crystallised": false, "strongest_bragg_peak_of_the_cations": 0.225, "mean_atom_of_the_channel_faces": {"bonds_to_insulator_anions": 2.062, "bonds_to_insulator_cations": 0.125, "bonds_along_the_face": 0.0, "share_with_under_four_bonds": 0.0}, "largest_force_left_ev_angstrom": 0.053, "quench_ps": 13.8, "structure_from_learned_potential": {"lattice_angstrom": [[11.361, 0.0, 0.0], [0.0, 11.361, 0.0], [0.0, 0.0, 31.839]], "sites_fractional": [["Ge", 0.9927, 0.982, 0.4354], ["Ge", 0.2483, 0.2707, 0.4372], ["Ge", 0.0299, 0.5292, 0.4485], ["Ge", 0.2431, 0.7445, 0.4553], ["Ge", 0.521, 0.0111, 0.4451], ["Ge", 0.7193, 0.234, 0.4433], ["Ge", 0.4865, 0.4832, 0.4449], ["Ge", 0.7666, 0.7697, 0.4475], ["Ge", 0.119, 0.3934, 0.3967], ["Ge", 0.37, 0.1172, 0.4033], ["Ge", 0.1378, 0.8634, 0.4003], ["Ge", 0.3775, 0.6366, 0.4061], ["Ge", 0.6225, 0.3785, 0.3985], ["Ge", 0.8736, 0.1315, 0.4007], ["Ge", 0.6329, 0.8784, 0.3997], ["Ge", 0.8788, 0.6275, 0.4051], ["Ge", 0.0, 0.2551, 0.3566], ["Ge", 0.2497, 0.9982, 0.3568], ["Ge", 0.0001, 0.7472, 0.3574], ["Ge", 0.2585, 0.5102, 0.3569], ["Ge", 0.4958, 0.2456, 0.3573], ["Ge", 0.7534, 0.0038, 0.3555], ["Ge", 0.5026, 0.7527, 0.3585], ["Ge", 0.7548, 0.5046, 0.3584], ["Ge", 0.125, 0.125, 0.3122], ["Ge", 0.375, 0.375, 0.3122], ["Ge", 0.125, 0.625, 0.3122], ["Ge", 0.375, 0.875, 0.3122], ["Ge", 0.625, 0.125, 0.3122], ["Ge", 0.875, 0.375, 0.3122], ["Ge", 0.625, 0.625, 0.3122], ["Ge", 0.875, 0.875, 0.3122], ["Ge", 0.0, 0.0, 0.2676], ["Ge", 0.25, 0.25, 0.2676], ["Ge", 0.0, 0.5, 0.2676], ["Ge", 0.25, 0.75, 0.2676], ["Ge", 0.5, 0.0, 0.2676], ["Ge", 0.75, 0.25, 0.2676], ["Ge", 0.5, 0.5, 0.2676], ["Ge", 0.75, 0.75, 0.2676], ["Ge", 0.125, 0.375, 0.223], ["Ge", 0.375, 0.125, 0.223], ["Ge", 0.125, 0.875, 0.223], ["Ge", 0.375, 0.625, 0.223], ["Ge", 0.625, 0.375, 0.223], ["Ge", 0.875, 0.125, 0.223], ["Ge", 0.625, 0.875, 0.223], ["Ge", 0.875, 0.625, 0.223], ["Ge", 0.0, 0.25, 0.1784], ["Ge", 0.25, 0.0, 0.1784], ["Ge", 0.0, 0.75, 0.1784], ["Ge", 0.25, 0.5, 0.1784], ["Ge", 0.5, 0.25, 0.1784], ["Ge", 0.75, 0.0, 0.1784], ["Ge", 0.5, 0.75, 0.1784], ["Ge", 0.75, 0.5, 0.1784], ["Ge", 0.125, 0.125, 0.1338], ["Ge", 0.375, 0.375, 0.1338], ["Ge", 0.125, 0.625, 0.1338], ["Ge", 0.375, 0.875, 0.1338], ["Ge", 0.625, 0.125, 0.1338], ["Ge", 0.875, 0.375, 0.1338], ["Ge", 0.625, 0.625, 0.1338], ["Ge", 0.875, 0.875, 0.1338], ["Ge", 0.0063, 0.9966, 0.0869], ["Ge", 0.2564, 0.2495, 0.0855], ["Ge", 0.0057, 0.4984, 0.0872], ["Ge", 0.2667, 0.7354, 0.0919], ["Ge", 0.5072, 0.0012, 0.0893], ["Ge", 0.7642, 0.2392, 0.0878], ["Ge", 0.5066, 0.4961, 0.0868], ["Ge", 0.759, 0.7453, 0.0872], ["Ge", 0.1383, 0.3835, 0.0399], ["Ge", 0.4013, 0.1345, 0.0416], ["Ge", 0.1487, 0.8664, 0.0516], ["Ge", 0.3827, 0.6186, 0.0405], ["Ge", 0.6477, 0.3738, 0.0454], ["Ge", 0.8919, 0.1199, 0.0371], ["Ge", 0.6389, 0.8797, 0.046], ["Ge", 0.8953, 0.6307, 0.04], ["Ge", 0.9972, 0.2753, 0.9935], ["Ge", 0.2867, 0.9793, 0.0096], ["Ge", 0.0587, 0.7359, 0.0002], ["Ge", 0.2474, 0.509, 0.9865], ["Ge", 0.5639, 0.2278, 0.9961], ["Ge", 0.7562, 0.9916, 0.9931], ["Ge", 0.5074, 0.7699, 0.0006], ["Ge", 0.7799, 0.4902, 0.9983], ["O", 0.7813, 0.0387, 0.5126], ["O", 0.9519, 0.0049, 0.57], ["O", 0.9946, 0.4499, 0.4923], ["O", 0.2643, 0.6218, 0.7559], ["O", 0.6661, 0.3928, 0.8686], ["Al", 0.7732, 0.6788, 0.8093], ["O", 0.3246, 0.1942, 0.8325], ["O", 0.0352, 0.8112, 0.9512], ["O", 0.838, 0.9513, 0.7378], ["O", 0.9985, 0.0218, 0.9151], ["Sc", 0.0778, 0.6456, 0.779], ["O", 0.0641, 0.308, 0.7958], ["O", 0.7203, 0.7257, 0.4964], ["Sc", 0.1225, 0.084, 0.542], ["Al", 0.3353, 0.0824, 0.7939], ["O", 0.1128, 0.6045, 0.6671], ["O", 0.9163, 0.6224, 0.8183], ["O", 0.5382, 0.9343, 0.4915], ["O", 0.32, 0.4051, 0.7922], ["Al", 0.5371, 0.0023, 0.7299], ["O", 0.4899, 0.491, 0.7249], ["Al", 0.7442, 0.8013, 0.7375], ["O", 0.852, 0.7932, 0.6071], ["O", 0.1812, 0.051, 0.979], ["Al", 0.4155, 0.6561, 0.8817], ["Al", 0.9396, 0.8715, 0.7707], ["O", 0.1689, 0.5734, 0.8286], ["O", 0.9291, 0.7413, 0.7356], ["O", 0.7984, 0.8299, 0.7984], ["Al", 0.156, 0.0231, 0.9262], ["Al", 0.346, 0.5487, 0.7166], ["Al", 0.5182, 0.1375, 0.6606], ["O", 0.5692, 0.1043, 0.5493], ["Al", 0.9481, 0.3471, 0.6286], ["Sc", 0.6096, 0.5238, 0.5516], ["O", 0.4402, 0.9991, 0.6852], ["Sc", 0.6387, 0.2751, 0.8231], ["O", 0.7025, 0.6484, 0.7598], ["O", 0.5439, 0.4899, 0.4954], ["O", 0.6789, 0.8628, 0.5639], ["O", 0.545, 0.1835, 0.8623], ["Al", 0.8041, 0.0682, 0.7043], ["O", 0.0816, 0.8096, 0.7869], ["Al", 0.5815, 0.2458, 0.5255], ["Sc", 0.6773, 0.9782, 0.8056], ["Al", 0.9101, 0.5768, 0.5936], ["Al", 0.7833, 0.7523, 0.5499], ["O", 0.6154, 0.8846, 0.7524], ["Al", 0.1464, 0.7576, 0.9097], ["O", 0.2693, 0.6537, 0.8972], ["O", 0.4469, 0.0447, 0.9116], ["O", 0.2656, 0.6764, 0.5935], ["Al", 0.3079, 0.5511, 0.8032], ["O", 0.035, 0.3725, 0.6736], ["Al", 0.9212, 0.6132, 0.8748], ["O", 0.3019, 0.8017, 0.5005], ["O", 0.9784, 0.2165, 0.5279], ["O", 0.0309, 0.6673, 0.5852], ["O", 0.4355, 0.6033, 0.8293], ["O", 0.473, 0.7945, 0.8927], ["O", 0.7929, 0.9273, 0.9427], ["O", 0.2566, 0.4545, 0.54], ["O", 0.9779, 0.4336, 0.5852], ["Al", 0.1145, 0.9165, 0.8254], ["O", 0.2501, 0.9727, 0.8152], ["O", 0.7984, 0.3701, 0.6353], ["O", 0.3606, 0.308, 0.9095], ["Sc", 0.777, 0.3775, 0.9146], ["O", 0.6067, 0.4419, 0.7985], ["Sc", 0.6698, 0.7843, 0.9017], ["Al", 0.1636, 0.462, 0.6672], ["Sc", 0.9253, 0.7395, 0.6705], ["O", 0.6482, 0.097, 0.7076], ["O", 0.9557, 0.2114, 0.8546], ["Al", 0.4657, 0.9181, 0.6351], ["Al", 0.3089, 0.532, 0.5851], ["O", 0.0399, 0.249, 0.9384], ["O", 0.0621, 0.8254, 0.6392], ["O", 0.7889, 0.1915, 0.9131], ["O", 0.2006, 0.2629, 0.4907], ["Al", 0.5515, 0.3819, 0.6863], ["O", 0.3964, 0.4701, 0.9759], ["Al", 0.1433, 0.6966, 0.6244], ["Al", 0.3234, 0.3452, 0.5117], ["O", 0.1784, 0.6543, 0.9768], ["O", 0.9935, 0.0004, 0.8017], ["O", 0.5982, 0.2698, 0.6474], ["Al", 0.3845, 0.1692, 0.8831], ["Al", 0.4116, 0.0968, 0.5649], ["Al", 0.4619, 0.4078, 0.9316], ["O", 0.2955, 0.0458, 0.5305], ["Sc", 0.9379, 0.1593, 0.791], ["O", 0.257, 0.1877, 0.7589], ["O", 0.1358, 0.6346, 0.4654], ["O", 0.6015, 0.5175, 0.6493], ["O", 0.1878, 0.4455, 0.938], ["Al", 0.4916, 0.6302, 0.6371], ["O", 0.5863, 0.0168, 0.6287], ["Al", 0.938, 0.1602, 0.9058], ["Al", 0.3003, 0.268, 0.7146], ["O", 0.5731, 0.3042, 0.947], ["Al", 0.8323, 0.1814, 0.5299], ["O", 0.8756, 0.37, 0.9783], ["O", 0.6668, 0.9474, 0.8677], ["Al", 0.2274, 0.2919, 0.804], ["Al", 0.6391, 0.9763, 0.5309], ["Al", 0.6958, 0.2871, 0.6074], ["Al", 0.17, 0.5302, 0.8859], ["Al", 0.0024, 0.8333, 0.5837], ["Sc", 0.0768, 0.3611, 0.5374], ["Al", 0.6252, 0.5149, 0.7513], ["O", 0.2404, 0.8916, 0.9158], ["O", 0.8488, 0.7462, 0.8942], ["O", 0.8239, 0.0161, 0.6522], ["O", 0.4821, 0.0562, 0.7779], ["O", 0.6397, 0.0943, 0.975], ["O", 0.7893, 0.1825, 0.5835], ["Al", 0.0448, 0.2163, 0.6846], ["Sc", 0.633, 0.0896, 0.9058], ["Al", 0.1987, 0.2961, 0.9152], ["O", 0.3924, 0.9354, 0.5864], ["Al", 0.9102, 0.9477, 0.5149], ["O", 0.3924, 0.1688, 0.6155], ["Al", 0.7491, 0.4935, 0.6652], ["O", 0.6308, 0.3525, 0.5636], ["Sc", 0.706, 0.8748, 0.6311], ["O", 0.9215, 0.8061, 0.5327], ["O", 0.3688, 0.609, 0.6678], ["O", 0.8678, 0.5785, 0.6487], ["Al", 0.2603, 0.2524, 0.6209], ["O", 0.0605, 0.8471, 0.8719], ["O", 0.5875, 0.1542, 0.4583], ["O", 0.6984, 0.4266, 0.7126], ["O", 0.4964, 0.5281, 0.8982], ["O", 0.4457, 0.2599, 0.6968], ["O", 0.2223, 0.144, 0.9019], ["O", 0.7729, 0.5988, 0.5654], ["O", 0.6745, 0.6476, 0.8509], ["O", 0.0331, 0.0146, 0.4879], ["O", 0.7508, 0.783, 0.6829], ["O", 0.913, 0.4492, 0.8755], ["O", 0.1544, 0.3731, 0.8676], ["Al", 0.286, 0.8892, 0.5469], ["O", 0.7356, 0.5226, 0.9472], ["O", 0.2014, 0.2102, 0.6735], ["O", 0.9352, 0.1628, 0.7199], ["Al", 0.9323, 0.8726, 0.9139], ["O", 0.4287, 0.2541, 0.5309], ["O", 0.7311, 0.2688, 0.4992], ["Al", 0.0111, 0.3537, 0.847], ["O", 0.8756, 0.8878, 0.4566], ["O", 0.3645, 0.379, 0.4571], ["Al", 0.5809, 0.5193, 0.8484], ["O", 0.7557, 0.1472, 0.8012], ["O", 0.5362, 0.7796, 0.6366], ["O", 0.3976, 0.8827, 0.9784], ["O", 0.4661, 0.5613, 0.5851], ["O", 0.9802, 0.1934, 0.6338], ["Al", 0.8897, 0.0866, 0.6109], ["O", 0.172, 0.2268, 0.5768], ["O", 0.2539, 0.4155, 0.6229], ["O", 0.0546, 0.6247, 0.9005], ["O", 0.6046, 0.7524, 0.9588], ["O", 0.1387, 0.901, 0.5613], ["Al", 0.395, 0.9026, 0.9208], ["O", 0.257, 0.4185, 0.7085]]}, "structure_after_r2scan": {"lattice_angstrom": [[11.361, 0.0, 0.0], [0.0, 11.361, 0.0], [0.0, 0.0, 31.839]], "sites_fractional": [["Ge", 0.9766, 0.9829, 0.4375], ["Ge", 0.2336, 0.2743, 0.4367], ["Ge", 0.0155, 0.5289, 0.4481], ["Ge", 0.2258, 0.7429, 0.4558], ["Ge", 0.5046, 0.0183, 0.4446], ["Ge", 0.7034, 0.2358, 0.4466], ["Ge", 0.4708, 0.4823, 0.4463], ["Ge", 0.7501, 0.7716, 0.4453], ["Ge", 0.1097, 0.3974, 0.3959], ["Ge", 0.3557, 0.1211, 0.4032], ["Ge", 0.1247, 0.8677, 0.4021], ["Ge", 0.3681, 0.6389, 0.4078], ["Ge", 0.6128, 0.3805, 0.4007], ["Ge", 0.8619, 0.1337, 0.403], ["Ge", 0.6208, 0.8864, 0.3994], ["Ge", 0.8677, 0.6297, 0.4048], ["Ge", 0.9949, 0.2525, 0.3569], ["Ge", 0.2438, 0.9948, 0.3564], ["Ge", 0.9959, 0.7458, 0.3573], ["Ge", 0.2562, 0.5092, 0.3568], ["Ge", 0.4927, 0.244, 0.3577], ["Ge", 0.7506, 0.0025, 0.3554], ["Ge", 0.4977, 0.751, 0.3583], ["Ge", 0.7498, 0.501, 0.3581], ["Ge", 0.125, 0.125, 0.3122], ["Ge", 0.375, 0.375, 0.3122], ["Ge", 0.125, 0.625, 0.3122], ["Ge", 0.375, 0.875, 0.3122], ["Ge", 0.625, 0.125, 0.3122], ["Ge", 0.875, 0.375, 0.3122], ["Ge", 0.625, 0.625, 0.3122], ["Ge", 0.875, 0.875, 0.3122], ["Ge", 0.0, 0.0, 0.2676], ["Ge", 0.25, 0.25, 0.2676], ["Ge", 0.0, 0.5, 0.2676], ["Ge", 0.25, 0.75, 0.2676], ["Ge", 0.5, 0.0, 0.2676], ["Ge", 0.75, 0.25, 0.2676], ["Ge", 0.5, 0.5, 0.2676], ["Ge", 0.75, 0.75, 0.2676], ["Ge", 0.125, 0.375, 0.223], ["Ge", 0.375, 0.125, 0.223], ["Ge", 0.125, 0.875, 0.223], ["Ge", 0.375, 0.625, 0.223], ["Ge", 0.625, 0.375, 0.223], ["Ge", 0.875, 0.125, 0.223], ["Ge", 0.625, 0.875, 0.223], ["Ge", 0.875, 0.625, 0.223], ["Ge", 0.0, 0.25, 0.1784], ["Ge", 0.25, 0.0, 0.1784], ["Ge", 0.0, 0.75, 0.1784], ["Ge", 0.25, 0.5, 0.1784], ["Ge", 0.5, 0.25, 0.1784], ["Ge", 0.75, 0.0, 0.1784], ["Ge", 0.5, 0.75, 0.1784], ["Ge", 0.75, 0.5, 0.1784], ["Ge", 0.125, 0.125, 0.1338], ["Ge", 0.375, 0.375, 0.1338], ["Ge", 0.125, 0.625, 0.1338], ["Ge", 0.375, 0.875, 0.1338], ["Ge", 0.625, 0.125, 0.1338], ["Ge", 0.875, 0.375, 0.1338], ["Ge", 0.625, 0.625, 0.1338], ["Ge", 0.875, 0.875, 0.1338], ["Ge", 0.0022, 0.9973, 0.0881], ["Ge", 0.2522, 0.2491, 0.087], ["Ge", 0.0014, 0.4977, 0.0881], ["Ge", 0.2638, 0.7363, 0.0923], ["Ge", 0.5041, 0.0019, 0.0901], ["Ge", 0.7597, 0.2404, 0.0881], ["Ge", 0.5015, 0.4975, 0.0875], ["Ge", 0.7547, 0.7463, 0.0886], ["Ge", 0.1255, 0.3745, 0.0418], ["Ge", 0.3883, 0.1284, 0.0427], ["Ge", 0.1363, 0.861, 0.0529], ["Ge", 0.3698, 0.6119, 0.0412], ["Ge", 0.6349, 0.3692, 0.0461], ["Ge", 0.8789, 0.1122, 0.0377], ["Ge", 0.6265, 0.8727, 0.0474], ["Ge", 0.8817, 0.6248, 0.0413], ["Ge", 0.9793, 0.2684, 0.9966], ["Ge", 0.2715, 0.9738, 0.0115], ["Ge", 0.0429, 0.7285, 0.0032], ["Ge", 0.233, 0.4965, 0.9912], ["Ge", 0.5472, 0.221, 0.9983], ["Ge", 0.7374, 0.9863, 0.9953], ["Ge", 0.4919, 0.7637, 0.0033], ["Ge", 0.7662, 0.4826, 0.9999], ["O", 0.7541, 0.0299, 0.5146], ["O", 0.9216, 0.9991, 0.5732], ["O", 0.9742, 0.4475, 0.4911], ["O", 0.237, 0.6074, 0.7611], ["O", 0.632, 0.3798, 0.8714], ["Al", 0.746, 0.6726, 0.8122], ["O", 0.2902, 0.1731, 0.8339], ["O", 0.0152, 0.7995, 0.954], ["O", 0.8004, 0.9982, 0.7572], ["O", 0.9756, 0.0095, 0.9184], ["Sc", 0.0583, 0.6298, 0.7867], ["O", 0.0391, 0.297, 0.799], ["O", 0.6987, 0.7247, 0.4934], ["Sc", 0.0903, 0.0785, 0.5459], ["Al", 0.3058, 0.0649, 0.7941], ["O", 0.081, 0.6007, 0.671], ["O", 0.8893, 0.6126, 0.8203], ["O", 0.5151, 0.9326, 0.4893], ["O", 0.2938, 0.3895, 0.7979], ["Al", 0.5081, 0.9947, 0.7306], ["O", 0.4593, 0.4801, 0.7278], ["Al", 0.7004, 0.7738, 0.7333], ["O", 0.8208, 0.7994, 0.61], ["O", 0.1634, 0.0422, 0.9813], ["Al", 0.3896, 0.6446, 0.8855], ["Al", 0.8953, 0.8759, 0.7757], ["O", 0.1476, 0.5633, 0.8343], ["O", 0.862, 0.7802, 0.732], ["O", 0.7681, 0.8244, 0.8061], ["Al", 0.1326, 0.0113, 0.9288], ["Al", 0.3153, 0.539, 0.7197], ["Al", 0.4866, 0.1337, 0.6622], ["O", 0.5396, 0.0958, 0.55], ["Al", 0.9166, 0.3399, 0.6277], ["Sc", 0.5775, 0.5129, 0.5552], ["O", 0.4083, 0.9953, 0.6868], ["Sc", 0.5952, 0.2666, 0.8242], ["O", 0.6736, 0.6379, 0.7626], ["O", 0.5205, 0.4853, 0.4982], ["O", 0.6439, 0.8517, 0.5633], ["O", 0.5092, 0.1746, 0.8652], ["Al", 0.7708, 0.0725, 0.7092], ["O", 0.0355, 0.7952, 0.7873], ["Al", 0.5544, 0.2349, 0.5237], ["Sc", 0.6565, 0.9727, 0.8056], ["Al", 0.8785, 0.5688, 0.5941], ["Al", 0.7502, 0.7454, 0.5472], ["O", 0.5945, 0.8773, 0.7503], ["Al", 0.1227, 0.746, 0.9117], ["O", 0.2443, 0.641, 0.9023], ["O", 0.4195, 0.0348, 0.9152], ["O", 0.2315, 0.6661, 0.5978], ["Al", 0.2848, 0.5359, 0.8075], ["O", 0.002, 0.369, 0.6731], ["Al", 0.8948, 0.6011, 0.8774], ["O", 0.2778, 0.7985, 0.5026], ["O", 0.9516, 0.2099, 0.5304], ["O", 0.9956, 0.6645, 0.5889], ["O", 0.4101, 0.5916, 0.8333], ["O", 0.4481, 0.7827, 0.896], ["O", 0.7754, 0.9152, 0.9473], ["O", 0.228, 0.4473, 0.5417], ["O", 0.9485, 0.4281, 0.5849], ["Al", 0.0861, 0.8997, 0.8257], ["O", 0.2235, 0.949, 0.813], ["O", 0.7663, 0.3667, 0.6338], ["O", 0.3342, 0.2952, 0.9115], ["Sc", 0.7483, 0.3642, 0.9158], ["O", 0.5794, 0.4367, 0.8008], ["Sc", 0.6462, 0.7784, 0.9027], ["Al", 0.1312, 0.458, 0.6692], ["Sc", 0.8851, 0.7434, 0.6681], ["O", 0.614, 0.0967, 0.7097], ["O", 0.9275, 0.199, 0.8578], ["Al", 0.4292, 0.9165, 0.636], ["Al", 0.2751, 0.5245, 0.5868], ["O", 0.0189, 0.2359, 0.9422], ["O", 0.0314, 0.8234, 0.6411], ["O", 0.7661, 0.1811, 0.9187], ["O", 0.1781, 0.2648, 0.4893], ["Al", 0.5196, 0.3769, 0.6867], ["O", 0.3787, 0.4448, 0.9802], ["Al", 0.1094, 0.6916, 0.6278], ["Al", 0.2998, 0.3433, 0.5123], ["O", 0.1578, 0.6403, 0.9821], ["O", 0.9688, 0.9922, 0.8079], ["O", 0.5691, 0.264, 0.6489], ["Al", 0.3535, 0.1557, 0.8849], ["Al", 0.381, 0.0964, 0.5649], ["Al", 0.4383, 0.3926, 0.9333], ["O", 0.2627, 0.0446, 0.5315], ["Sc", 0.8979, 0.1435, 0.7929], ["O", 0.2311, 0.1756, 0.7593], ["O", 0.122, 0.6308, 0.467], ["O", 0.5668, 0.512, 0.6502], ["O", 0.1681, 0.434, 0.9429], ["Al", 0.4549, 0.626, 0.6385], ["O", 0.5544, 0.0111, 0.6306], ["Al", 0.9139, 0.1482, 0.909], ["Al", 0.268, 0.2595, 0.7151], ["O", 0.5524, 0.2911, 0.9483], ["Al", 0.8068, 0.1707, 0.5334], ["O", 0.8602, 0.3628, 0.9811], ["O", 0.6412, 0.9426, 0.871], ["Al", 0.1992, 0.2744, 0.8046], ["Al", 0.6098, 0.969, 0.5309], ["Al", 0.6639, 0.2769, 0.608], ["Al", 0.144, 0.5166, 0.8919], ["Al", 0.9718, 0.8312, 0.5855], ["Sc", 0.0501, 0.3555, 0.5365], ["Al", 0.5961, 0.5039, 0.7528], ["O", 0.2172, 0.8793, 0.9195], ["O", 0.8251, 0.7358, 0.8972], ["O", 0.7947, 0.005, 0.6591], ["O", 0.4548, 0.043, 0.7796], ["O", 0.6172, 0.0847, 0.9784], ["O", 0.758, 0.169, 0.5866], ["Al", 0.0123, 0.2142, 0.6854], ["Sc", 0.6044, 0.085, 0.9072], ["Al", 0.1727, 0.2847, 0.9187], ["O", 0.3603, 0.935, 0.587], ["Al", 0.8841, 0.9404, 0.5149], ["O", 0.3618, 0.1656, 0.6164], ["Al", 0.7161, 0.4889, 0.6646], ["O", 0.5984, 0.3409, 0.5643], ["Sc", 0.6656, 0.8663, 0.6306], ["O", 0.8908, 0.8012, 0.535], ["O", 0.3397, 0.6047, 0.6724], ["O", 0.8348, 0.5749, 0.649], ["Al", 0.2298, 0.2487, 0.6221], ["O", 0.039, 0.8327, 0.8738], ["O", 0.566, 0.162, 0.463], ["O", 0.6686, 0.4219, 0.7126], ["O", 0.4709, 0.5178, 0.9022], ["O", 0.4132, 0.2559, 0.6974], ["O", 0.1959, 0.1325, 0.9044], ["O", 0.7414, 0.5959, 0.5662], ["O", 0.6493, 0.6374, 0.8539], ["O", 0.0097, 0.0098, 0.4911], ["O", 0.6991, 0.7591, 0.6793], ["O", 0.8833, 0.4381, 0.8768], ["O", 0.1219, 0.364, 0.8732], ["Al", 0.2559, 0.8893, 0.5474], ["O", 0.7168, 0.5111, 0.9493], ["O", 0.1687, 0.2052, 0.6743], ["O", 0.9038, 0.1667, 0.7211], ["Al", 0.9099, 0.8606, 0.9169], ["O", 0.4009, 0.2468, 0.5314], ["O", 0.7134, 0.2647, 0.5028], ["Al", 0.9838, 0.3398, 0.8496], ["O", 0.8599, 0.886, 0.4577], ["O", 0.3479, 0.3792, 0.4586], ["Al", 0.5545, 0.5102, 0.8513], ["O", 0.7183, 0.1493, 0.8101], ["O", 0.4948, 0.7762, 0.6364], ["O", 0.3793, 0.8745, 0.9815], ["O", 0.4314, 0.553, 0.5873], ["O", 0.9462, 0.1866, 0.6354], ["Al", 0.8567, 0.0739, 0.6155], ["O", 0.1417, 0.2243, 0.5783], ["O", 0.223, 0.4106, 0.6255], ["O", 0.0277, 0.6121, 0.9041], ["O", 0.5852, 0.7452, 0.9607], ["O", 0.1096, 0.8957, 0.5636], ["Al", 0.3715, 0.8916, 0.9236], ["O", 0.2227, 0.4111, 0.7114]]}, "definitions": "The barrier for holes is the channel's valence edge less the insulator's, and that for electrons is the insulator's conduction edge less the channel's. By our own rule, the glass's valence edge passes over one filled level for every 20 anions, which in oxides usually puts it 0.2 to 0.7 eV under the highest, and with nitrogen can put it further. Its conduction edge passes over up to as many empty levels that are spread over fewer than ten atoms.", "run_times": ["r²SCAN and HSE06 on the channel's crystal in our DFT code (8 atoms): 44 s on 16 vCPUs (Intel Xeon).", "melt, quench and vibrations of the glass with PET-MAD, 6 runs (125 atoms): 2,991 to 3,122 s each on 4 vCPUs (AMD EPYC).", "r²SCAN relaxation of the glass in our DFT code, 6 runs (125 atoms): 108 to 453 s each on 16 vCPUs (AMD EPYC, Intel Xeon).", "levels of the glass in our DFT code, once with HSE06 and twice with dielectric-dependent PBE0, 6 runs (125 atoms): 178 to 411 s each on 16 vCPUs (AMD EPYC, Intel Xeon).", "melt and quench of the insulator on the channel with PET-MAD, 10 runs (254 atoms): 588 to 1,617 s each on 16 vCPUs (AMD EPYC, Intel Xeon).", "r²SCAN relaxation of the stack in our DFT code, 10 runs (254 atoms): 289 to 778 s each on 16 vCPUs (AMD EPYC, Intel Xeon)."]}